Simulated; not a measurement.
{"formula": "Co3Cu", "space_group": "R-3m", "property": "relaxed structure and formation energy", "method": {"name": "r²SCAN", "program": "dft", "known_error": "On magnetic metals in our tests, it missed measured formation enthalpies by 0.08 eV per atom and volumes by 2% on average. Its competing phases and elements may have used any of our builds. Put on one zero, their energies agreed within 0.13 meV per atom in nine of ten, but about one magnetic run in fifty ended in another state."}, "notes": ["A learned potential took the relaxation's first steps, and DFT finished it. No distortion of lower symmetry was looked for, except any that an order of spins or orbitals brings, so the crystal may be unstable against one.", "The hull is built from a list of measured and predicted phases of these elements, in the same method. Most of those were relaxed by a learned potential and then loosely by DFT, which in a few left the potential's cell as it was.", "In our tests the cohesive energies of 22 transition metals missed by 0.4 eV per atom on average, and a compound carries its elements' errors in proportion.", "The states at the Fermi level are averaged over about 0.1 eV.", "A label such as Co1 counts that element's sites, in the structure's order.", "The formation energy is relative to ferromagnetic fcc Co (lower in r²SCAN than its usual form) and fcc Cu.", "r²SCAN puts the magnetic metals Cr, Fe and Co too low in energy beside many of their compounds, so one that has been made can seem unstable, most of all where that element is among its competing phases. In our tests, the formation energies of CoSb, Co₂P, Zr₂Co, HfCo₂, FeGe, FeSi and Cr₃Si lay about 0.1 to 0.2 eV per atom above measured ones, but those of Pt's alloys with Cr or Fe (CrPt₃, FePt, FePt₃ and Fe₃Pt) lay about as far below.", "r²SCAN can give a metal moments that are too large, or that the real one lacks, and can choose the wrong order."], "structure": {"cell": {"a": 2.478, "c": 24.714}, "sites": [["Co", "3a", 0, 0, 0], ["Co", "6c", 0, 0, 0.252], ["Cu", "3b", 0, 0, 0.5]], "relaxed_in": "r²SCAN", "before_relaxation": {"source": "a calculated one from the Alexandria database", "space_group": "R-3m", "cell": {"a": 2.492, "c": 24.839}, "sites": [["Co", "3a", 0, 0, 0], ["Co", "6c", 0, 0, 0.2526], ["Cu", "3b", 0, 0, 0.5]]}}, "values": {"formation_energy_eV_per_atom": 0.071, "energy_above_hull_meV_per_atom": 71, "cohesive_energy_eV_per_atom": 4.45, "band_gap_eV": 0.0, "states_at_fermi_level_per_eV_per_atom": 0.7, "unenhanced_sommerfeld_coefficient_mJ_per_K2_per_mol_of_atoms": 1.65, "density_g_per_cm3": 9.11, "volume_Å3_per_atom": 10.95, "magnetic_order": "ferromagnetic", "kind_of_order_is_decided_in_this_method": true, "net_moment_μB_per_formula_unit": 5.41, "dimensions_of_bonding": 3, "is_polar": false, "nearest_neighbours_Å": {"Co–Co": 2.47, "Cu–Cu": 2.48}, "neighbours": {"Co1": "12 Co (6 at 2.47 and 6 at 2.48 Å) [cuboctahedron]", "Co2": "9 Co (3 at 2.47 and 6 at 2.48 Å) and 3 Cu at 2.55 Å [cuboctahedron]", "Cu": "6 Cu at 2.48 Å and 6 Co at 2.55 Å [cuboctahedron]"}, "lowest_mixture_of_other_formulas": [{"formula": "Co", "share_of_atoms": 0.75}, {"formula": "Cu", "share_of_atoms": 0.25}], "energy_above_that_mixture_meV_per_atom": 71}, "notes_on_the_results": {"notes": ["Another structure of this formula, one from the Materials Project in space group I4/mmm, lies 32 meV per atom above the crystal."]}, "run_times": {"relaxation_and_ground_state": ["The learned potential PET-OMat, first guess at the structure, which DFT may not use (4 atoms): 9 s on 4 vCPUs (AMD EPYC).", "r²SCAN single point, 12 runs: from 6 s (4 atoms, 784 k-points, light settings) to 38 s (8 atoms, 392 k-points, spin-polarised, light settings) on 4 vCPUs (AMD EPYC), summing to 3.2 min.", "r²SCAN single point, 4 runs (spin-polarised): from 23 s (8 atoms, 1,120 k-points) to 45 s (16 atoms, 500 k-points) on 16 vCPUs (AMD EPYC), summing to 1.9 min.", "r²SCAN relaxation (4 atoms, 1,024 k-points, spin-polarised, 7 steps): 17 s on 4 vCPUs (AMD EPYC).", "r²SCAN relaxation, 5 runs (spin-polarised): from 21 s (4 atoms, 5,488 k-points, 5 steps) to 38 s (16 atoms, 240 k-points, 6 steps) on 16 vCPUs (AMD EPYC), summing to 2.3 min.", "r²SCAN single point with band energies (4 atoms, 5,400 k-points, bands at 525 k-points, spin-polarised): 11 s on 16 vCPUs (AMD EPYC).", "Together these used 85 vCPU-minutes."]}}